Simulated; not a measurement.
{"reaction": "[Cu(H₂O)₆]²⁺ + C₇H₅N₂⁻ ⇌ [Cu(C₇H₆N₂)(OH)(H₂O)₃]⁺ + 2 H₂O", "what": "Binding of C₇H₅N₂⁻, to give Cu(II) with 1 × benzimidazole, at a net charge of +1", "ligand": {"name": "benzimidazole", "as_a_neutral_molecule": "C₇H₆N₂", "SMILES_without_its_movable_protons,_and_with_its_donors_numbered": "c12ccccc1[n-:1]c[n:2]2"}, "about": "An equilibrium in water at 25 °C and infinite dilution, of the sort that decides what wet etches, cleans and polishes dissolve and keep in solution. A complex here has one central atom, and is given in its lowest form found, with whatever number of bound waters that has. Ions and ligands are crossed to fill series, so many of these species would really precipitate, polymerise or react further, or form too slowly to be seen, and none of that is considered.", "series": ["Binding of C₇H₅N₂⁻, to give M(II) with 1 × benzimidazole, at a net charge of +1", "Binding of L, with a charge of −1, to give Cu(II) with 1 × L, at a net charge of +1", "Binding of C₇H₅N₂⁻, to give Cu(II) with n × benzimidazole, at a net charge of +2 − n"], "method": {"solvent": "There are two models of the water, both inside a continuum. The fuller one gives each solute 12 explicit outer waters, beyond any that are bound to its centre. The other has no outer waters. The continuum has no hydrogen bonds, and hydrates small or highly charged ions too weakly, so without outer waters a reaction that neutralises charge is often too favourable by many powers of ten.", "structures": "The learned potential OrbMol-v2, with a cheap continuum and corrections from DFT, searched the number of bound waters, the donors, the protons' places, the shape and the conformation. The lowest forms were then relaxed in B3LYP-D4 by PySCF, in C-PCM water with SMD's radii, with def2-SVP on H to F, def2-TZVP on heavier atoms (less the main groups' f functions), and diffuse functions on N, chalcogens and halogens. They were ranked by their free energy in ωB97M-V, the main method, less 8 kJ/mol for each bound water, which is our estimate of its gain from outer waters. The lowest was given outer waters, as were any close second and any likely form with one or two more bound waters, which may last only among outer ones. The lowest of those was then taken, by that method and the potential's vibrations, or by DFT's own where those were in doubt. It's used in every method. The model with no outer waters uses the form from which that cluster was begun, which needn't be its own lowest. Except under its clusters, a species is described below as it is with no outer waters.", "outer_waters": "The learned potential searched about 250 arrangements of the outer waters on that form, and B3LYP-D4 relaxed the whole of the likeliest cluster in which the solute keeps its protons and ligands. Its vibrations are from one-sided differences of DFT's forces, less the potential's estimate of their anharmonic error. A solute X has the chemical potential of X(H₂O)₁₂, less that of (H₂O)₁₂ at a twelfth of the liquid's concentration. One minimum so stands for the liquid's many arrangements. Bound waters may come off as it relaxes, which leaves more than 12 outer ones, and those further ones are subtracted at water's own chemical potential. The solute's conformation isn't searched again among the waters, so it may keep an inner hydrogen bond that they would really open. A free ligand, or an ion with only water's ligands, usually has the mean of two or three independent searches. Any CCSD(T) value with outer waters is ωB97M-V's, plus what CCSD(T) changes in the reaction without them, in which each proton is for this counted as H₃O⁺ less H₂O. There is none if a species has another form among the waters.", "free_energies": "All methods share the terms for nuclear motion: a rigid rotor with B3LYP-D4's unscaled harmonic vibrations, from differences of its forces, with Grimme's free-rotor entropy for modes under about 100 cm⁻¹. Small imaginary wavenumbers, which waters' nearly free turns often give, count as real. The terms include the spin's multiplicity and the symmetry number, which for a complex and its clusters is that of its donors on the nearest ideal polyhedron, halved if it's chiral and its ligand isn't. A linear complex has the whole molecule's, if that is larger. Other forms, conformers and orbital degeneracy aren't counted. Solutes are at 1 mol/L, and water is the pure liquid.", "energies": "Final energies are single points by PySCF, in the def2-TZVPD basis with density fitting, in SMD's continuum of water at 25 °C, with SMD18's radii for Br and I and at least 2 Å for each metal. Elements past Kr have def2's scalar-relativistic core potentials, and there is no other relativity, no spin–orbit coupling and no counterpoise correction. The second continuum is C-PCM, with 1.2 times the van der Waals radii (1.32 Å for H, and at least 2.4 Å for metals) and no surface tensions. The values in a vacuum are on the same structures. There most ions with two or more negative charges don't bind their last electrons, which only the basis holds in. Open shells are unrestricted. Several fillings of the centre's open shell were tried where its levels lie close.", "water": "With outer waters, a water molecule's chemical potential is the step from (H₂O)₁₂ to (H₂O)₁₃, by the means of about 16 searches of each. Without them, it's that of one molecule in the continuum, at 55.34 mol/L.", "properties": "Charges, spins and Wiberg's bond orders are of ωB97M-V's orbitals in SMD, in intrinsic atomic orbitals that are built on the free atoms' Hartree–Fock orbitals. The frontier levels are that calculation's too, where the lowest empty one is often a diffuse state, and the dipole is about the centre of mass.", "tests": "Of 464 species that were searched again with twice the starts, 13 came out over 14 kJ/mol lower with outer waters, which is 2.5 powers of ten in a constant, and 13 as much higher. The largest fall was 25 kJ/mol. Of 925 searches of outer waters on ions that had several, 1 ended over 25 kJ/mol above their middle one, or the lower of two. Such a stray is left out, but wouldn't be noticed in a complex with a ligand, which nearly always has only one. In 189 reactions with no outer waters, ωB97M-V/def2-QZVPPD was 2.9 kJ/mol from the main method on average (4.2% of their free energies' mean size). In 189 reactions with no outer waters, ωB97M-V by Psi4 was 0.9 kJ/mol from the main method on average (1.3% of their free energies' mean size).", "runs": "The runs below include those on rival forms, whose warnings needn't apply to the forms that are used."}, "results": [{"model": "with 12 outer waters", "equation": "[Cu(H₂O)₆]²⁺ + C₇H₅N₂⁻ ⇌ [Cu(C₇H₆N₂)(OH)(H₂O)₃]⁺ + 2 H₂O", "known_error": "Against 553 binding constants that were measured, or follow from measured constants, ωB97M-V's values with 12 outer waters were 2.5 powers of ten off on average (50% of their mean size), with a mean error of +1.8. The other methods' average misses were: PBE0-D3(BJ) 3.3, r²SCAN-D4 2.9, CCSD(T) 2.5 (on 131). Between like-charged cases that differ only in the ion or the ligand, the 2741 changes were off by 67% of their measured mean size, and 92% of the 1754 of a power of ten or more had the right sign. Within one oxidation state, the 2708 changes were off by 67% of their measured mean size, and 92% of the 1736 of a power of ten or more had the right sign. The check of ωB97M-V, whose marks were 2 powers of ten, 50% and 85%, was missed. For the 270 with a ligand that we class, like this one, as binding by one donor, the mean error was +0.3, with a standard deviation of 1.9. For the 137 with this case's charges, the mean error was +1.3, with a standard deviation of 2.0. For the 59 with this ion, the mean error was +2.8, with a standard deviation of 2.0. Too few have this ligand to give an error for those.", "scatter": "Independent searches of one solute's outer waters scatter by about 6 kJ/mol, which here is a standard deviation of about 1.3 in the value.", "log₁₀ K of binding": {"ωB97M-V": 12.1, "PBE0-D3(BJ)": 11.9, "r²SCAN-D4": 12.4}, "agreement": "The 3 methods agree in sign, and span 0.5, or 4% of ωB97M-V's value. They share the structures and the model of the water, whose errors aren't in that spread."}, {"model": "with no outer waters", "equation": "[Cu(H₂O)₆]²⁺ + C₇H₅N₂⁻ ⇌ [Cu(C₇H₆N₂)(OH)(H₂O)₄]⁺ + H₂O", "known_error": "Against 553 binding constants that were measured, or follow from measured constants, ωB97M-V's values with no outer waters were 9.3 powers of ten off on average (185% of their mean size), with a mean error of +9.3. The other methods' average misses were: PBE0-D3(BJ) 10.0, r²SCAN-D4 10.1, LC-ωPBE-D3(BJ) 10.4, CCSD(T) 9.1 (on 188). Between like-charged cases that differ only in the ion or the ligand, the 2741 changes were off by 121% of their measured mean size, and 93% of the 1754 of a power of ten or more had the right sign. Within one oxidation state, the 2708 changes were off by 120% of their measured mean size, and 93% of the 1736 of a power of ten or more had the right sign. The check of ωB97M-V, whose marks were 2 powers of ten, 50% and 85%, was missed. For the 270 with a ligand that we class, like this one, as binding by one donor, the mean error was +6.9, with a standard deviation of 5.1. For the 137 with this case's charges, the mean error was +7.7, with a standard deviation of 4.2. For the 59 with this ion, the mean error was +9.6, with a standard deviation of 5.4. Too few have this ligand to give an error for those.", "log₁₀ K of binding": {"ωB97M-V": 15.0, "PBE0-D3(BJ)": 15.5, "r²SCAN-D4": 16.4, "LC-ωPBE-D3(BJ)": 17.9}, "agreement": "The 4 methods agree in sign, and span 2.9, or 19% of ωB97M-V's value. They share the structures and the model of the water, whose errors aren't in that spread.", "in_another_continuum": {"ωB97M-V in C-PCM": 18.2}}], "free_energy's_parts_kJ_per_mol": {"ωB97M-V energy in a vacuum": -927.2, "ωB97M-V SMD solvation": 826.4, "B3LYP-D4 nuclear motion, with spin and symmetry": 15.4, "total with no outer waters": -85.4, "ωB97M-V change to the model with outer waters": 16.5, "total with 12 outer waters": -68.9}, "species": [{"species": "[Cu(H₂O)₆]²⁺", "spin": "doublet", "spins_tried": ["doublet"], "ωB97M-V_⟨S²⟩": 0.751, "coordination_number": 6, "shape": "octahedral", "bonds_to_the_centre": [{"donor": "H₂O", "B3LYP-D4_lengths_Å": [2.022, 2.025, 2.027, 2.028, 2.302, 2.309], "ωB97M-V_bond_orders": [0.18, 0.18, 0.18, 0.18, 0.07, 0.07]}], "ωB97M-V_charges_e": {"Cu": 1.49, "H₂O, on average": 0.09}, "ωB97M-V_spin_on_the_centre": 0.81, "most_positive_proton": {"on": "O", "ωB97M-V_charge_e": 0.442, "B3LYP-D4_bond_length_Å": 0.973}, "ωB97M-V_levels_eV": {"highest filled": -11.1, "lowest empty": -1.126}, "ωB97M-V_dipole_D": 3.8, "ωB97M-V_SMD_solvation_energy_kJ_per_mol": -919.8, "B3LYP-D4_zero_point_energy_kJ_per_mol": 385.2, "B3LYP-D4_symmetric_stretch_of_the_bonds_to_the_centre_cm⁻¹": 373, "symmetry_number": 24, "searched": {"relaxations by the learned potential": 264, "constitutions ranked by DFT": 8, "forms that DFT began to relax": 6}, "other_forms": [{"form": "[Cu(H₂O)₅]²⁺", "spin": "doublet", "shape": "square pyramidal", "donors": {"H₂O": 5}, "free_energy_above_it_with_no_outer_waters_kJ_per_mol": {"ωB97M-V": 5.5, "PBE0-D3(BJ)": 2.9, "r²SCAN-D4": 5.8, "LC-ωPBE-D3(BJ)": -0.2}}, {"form": "[Cu(H₂O)₄]²⁺", "spin": "doublet", "shape": "square planar", "donors": {"H₂O": 4}, "free_energy_above_it_with_no_outer_waters_kJ_per_mol": {"ωB97M-V": 33.1, "PBE0-D3(BJ)": 29.0, "r²SCAN-D4": 35.6, "LC-ωPBE-D3(BJ)": 23.6}}], "its_clusters_with_outer_waters": [{"hydrogen_bonds_given_to_the_outer_waters": 12, "hydrogen_bonds_taken_from_them": 5, "ωB97M-V_charge_on_them_e": 0.58, "B3LYP-D4_bonds_to_the_centre_Å": {"H₂O": [2.018, 2.023, 2.03, 2.035, 2.403, 2.435]}, "ωB97M-V_chemical_potential_less_that_with_no_outer_waters_kJ_per_mol": -25.5}, {"hydrogen_bonds_given_to_the_outer_waters": 12, "hydrogen_bonds_taken_from_them": 4, "ωB97M-V_charge_on_them_e": 0.6, "B3LYP-D4_bonds_to_the_centre_Å": {"H₂O": [1.963, 1.994, 2.066, 2.082, 2.33, 2.508]}, "ωB97M-V_chemical_potential_less_that_with_no_outer_waters_kJ_per_mol": -27.8}, {"hydrogen_bonds_given_to_the_outer_waters": 12, "hydrogen_bonds_taken_from_them": 4, "ωB97M-V_charge_on_them_e": 0.62, "B3LYP-D4_bonds_to_the_centre_Å": {"H₂O": [2.004, 2.019, 2.022, 2.033, 2.425, 2.428]}, "ωB97M-V_chemical_potential_less_that_with_no_outer_waters_kJ_per_mol": -25.9}]}, {"species": "C₇H₅N₂⁻", "spin": "singlet", "ωB97M-V_most_negative_donor's_charge_e": -0.59, "ωB97M-V_levels_eV": {"highest filled": -7.773, "lowest empty": 1.339}, "ωB97M-V_dipole_D": 5.14, "ωB97M-V_SMD_solvation_energy_kJ_per_mol": -243.6, "B3LYP-D4_zero_point_energy_kJ_per_mol": 276.9, "symmetry_number": 2, "searched": {"relaxations by the learned potential": 132, "constitutions ranked by DFT": 1, "forms that DFT began to relax": 1}, "its_clusters_with_outer_waters": [{"hydrogen_bonds_given_to_the_outer_waters": 0, "hydrogen_bonds_taken_from_them": 4, "ωB97M-V_charge_on_them_e": -0.35, "ωB97M-V_chemical_potential_less_that_with_no_outer_waters_kJ_per_mol": 1.7}, {"hydrogen_bonds_given_to_the_outer_waters": 0, "hydrogen_bonds_taken_from_them": 4, "ωB97M-V_charge_on_them_e": -0.36, "ωB97M-V_chemical_potential_less_that_with_no_outer_waters_kJ_per_mol": -5.1}, {"hydrogen_bonds_given_to_the_outer_waters": 0, "hydrogen_bonds_taken_from_them": 4, "ωB97M-V_charge_on_them_e": -0.35, "ωB97M-V_chemical_potential_less_that_with_no_outer_waters_kJ_per_mol": -8.3}]}, {"species": "[Cu(C₇H₆N₂)(OH)(H₂O)₄]⁺", "spin": "doublet", "spins_tried": ["doublet"], "ωB97M-V_⟨S²⟩": 0.752, "coordination_number": 6, "shape": "octahedral", "opposite_each_other": ["H₂O and H₂O", "H₂O and H₂O", "OH and ring N of C₇H₆N₂"], "bonds_to_the_centre": [{"donor": "ring N of C₇H₆N₂", "B3LYP-D4_lengths_Å": [1.984], "ωB97M-V_bond_orders": [0.23]}, {"donor": "OH", "B3LYP-D4_lengths_Å": [1.893], "ωB97M-V_bond_orders": [0.34]}, {"donor": "H₂O", "B3LYP-D4_lengths_Å": [2.231, 2.258, 2.285, 2.326], "ωB97M-V_bond_orders": [0.1, 0.09, 0.09, 0.08]}], "ωB97M-V_charges_e": {"Cu": 1.4, "C₇H₆N₂": 0.15, "OH": -0.76, "H₂O, on average": 0.05}, "ωB97M-V_spin_on_the_centre": 0.76, "the_ligands'_movable_protons_are_on": {"ring N": 1}, "most_positive_proton": {"on": "O", "ωB97M-V_charge_e": 0.424, "B3LYP-D4_bond_length_Å": 0.971}, "ωB97M-V_levels_eV": {"highest filled": -9.004, "lowest empty": -0.269}, "ωB97M-V_dipole_D": 4.76, "ωB97M-V_SMD_solvation_energy_kJ_per_mol": -306.2, "B3LYP-D4_zero_point_energy_kJ_per_mol": 601.1, "symmetry_number": 4, "searched": {"relaxations by the learned potential": 176, "constitutions ranked by DFT": 15, "forms that DFT began to relax": 9}, "other_forms": [{"form": "[Cu(C₇H₆N₂)(OH)(H₂O)₃]⁺", "spin": "doublet", "shape": "square pyramidal", "donors": {"ring N of C₇H₆N₂": 1, "OH": 1, "H₂O": 3}, "the_ligands'_movable_protons_are_on": {"ring N": 1}, "free_energy_above_it_with_no_outer_waters_kJ_per_mol": {"ωB97M-V": -3.0, "PBE0-D3(BJ)": -6.7, "r²SCAN-D4": -2.6, "LC-ωPBE-D3(BJ)": -9.7}}, {"form": "[Cu(C₇H₆N₂)(OH)(H₂O)₂]⁺", "spin": "doublet", "shape": "square planar", "donors": {"ring N of C₇H₆N₂": 1, "OH": 1, "H₂O": 2}, "the_ligands'_movable_protons_are_on": {"ring N": 1}, "free_energy_above_it_with_no_outer_waters_kJ_per_mol": {"ωB97M-V": -0.1, "PBE0-D3(BJ)": -8.2, "r²SCAN-D4": -2.7, "LC-ωPBE-D3(BJ)": -14.0}}], "B3LYP-D4_harmonic_wavenumbers_cm⁻¹": "62i 34 44 56 57 79 88 96 102 111 122 125 135 138 146 175 179 196 199 212 229 236 248 297 342 352 391 398 407 430 450 457 480 500 527 558 586 598 646 660 770 774 796 800 890 897 906 980 995 1021 1030 1121 1142 1150 1215 1270 1302 1338 1408 1443 1489 1528 1550 1573 1575 1579 1590 1644 1680 3187 3198 3211 3222 3285 3598 3755 3758 3759 3762 3808 3833 3835 3838 3842", "B3LYP-D4_atoms_Å": "Cu 0.000 0.000 0.000; C 0.732 2.906 -2.984; C 1.143 4.181 -3.387; C 1.540 5.057 -2.379; C 1.525 4.671 -1.020; C 1.114 3.400 -0.624; C 0.715 2.506 -1.628; N 0.260 1.189 -1.567; C 0.015 0.821 -2.816; N 0.281 1.808 -3.695; H 1.149 4.470 -4.439; H 1.869 6.064 -2.645; H 1.842 5.390 -0.260; H 1.098 3.114 0.427; H -0.356 -0.155 -3.120; O -0.259 -1.231 1.415; O 2.142 0.378 0.699; O -2.090 -0.552 -0.859; O 0.782 -1.741 -1.207; O -0.943 1.618 1.213; H 0.166 1.742 -4.705; H -0.294 -0.753 2.256; H 2.390 1.300 0.870; H 2.233 -0.065 1.558; H -2.558 -1.011 -0.144; H -2.619 0.243 -1.029; H 1.653 -1.549 -1.591; H 0.945 -2.454 -0.569; H -1.697 1.241 1.694; H -1.321 2.333 0.677", "forms_compared_with_outer_waters": {"about": "Each is from its own search, and as DFT left it. Their free energies are by ωB97M-V and the learned potential's vibrations, and are unsure by about 10 kJ/mol. ", "forms": [{"form": "[Cu(C₇H₆N₂)(OH)(H₂O)₃]⁺", "spin": "doublet", "shape": "square pyramidal", "donors": {"ring N of C₇H₆N₂": 1, "OH": 1, "H₂O": 3}, "the_ligands'_movable_protons_are_on": {"ring N": 1}, "free_energy_kJ_per_mol": 0}, {"form": "[Cu(C₇H₆N₂)(OH)(H₂O)₃]⁺", "spin": "doublet", "shape": "trigonal bipyramidal", "donors": {"ring N of C₇H₆N₂": 1, "OH": 1, "H₂O": 3}, "the_ligands'_movable_protons_are_on": {"ring N": 1}, "free_energy_kJ_per_mol": 2}]}, "its_clusters_with_outer_waters": [{"its_form_in_this_cluster": {"form": "[Cu(C₇H₆N₂)(OH)(H₂O)₃]⁺", "spin": "doublet", "shape": "square pyramidal", "donors": {"ring N of C₇H₆N₂": 1, "OH": 1, "H₂O": 3}, "the_ligands'_movable_protons_are_on": {"ring N": 1}}, "hydrogen_bonds_given_to_the_outer_waters": 8, "hydrogen_bonds_taken_from_them": 4, "ωB97M-V_charge_on_them_e": 0.18, "B3LYP-D4_bonds_to_the_centre_Å": {"ring N of C₇H₆N₂": [1.988], "OH": [1.924], "H₂O": [2.061, 2.1, 2.346]}, "ωB97M-V_chemical_potential_less_that_with_no_outer_waters_kJ_per_mol": -22.8}], "the_first_cluster's_B3LYP-D4_atoms_Å": "Cu 0.000 0.000 0.000; C 0.908 2.248 -3.459; C 1.435 3.386 -4.080; C 1.915 4.391 -3.243; C 1.867 4.262 -1.837; C 1.341 3.128 -1.222; C 0.858 2.106 -2.053; N 0.272 0.878 -1.762; C -0.007 0.316 -2.932; N 0.353 1.090 -3.972; H 1.464 3.477 -5.167; H 2.336 5.298 -3.682; H 2.250 5.075 -1.216; H 1.299 3.043 -0.139; H -0.472 -0.658 -3.055; O -0.225 -1.013 1.620; O 1.991 0.443 0.501; O -1.608 -0.987 -0.828; O 1.620 -2.614 -1.742; O -0.957 1.929 0.930; H 0.223 0.858 -4.978; H 0.335 -0.653 2.333; H 1.960 1.224 1.102; H 2.406 -0.281 1.048; H -1.962 -1.769 -0.332; H -2.368 -0.360 -0.926; H 2.207 -1.829 -1.763; H 1.475 -2.808 -0.790; H -1.795 1.653 1.369; H -1.257 2.503 0.186; O 0.009 0.612 -6.712; H -0.805 1.107 -6.971; H -0.165 -0.308 -6.960; O -3.590 0.877 -0.886; H -3.697 0.940 0.096; H -4.467 0.670 -1.242; O 1.474 0.013 3.798; H 1.434 0.934 3.452; H 1.220 0.063 4.731; O 3.092 -1.460 2.069; H 2.627 -1.083 2.847; H 2.524 -2.211 1.781; O -3.408 1.018 1.824; H -3.998 1.470 2.444; H -3.209 0.126 2.215; O 1.165 -3.134 0.986; H 0.782 -3.958 1.317; H 0.537 -2.390 1.256; O 1.294 2.344 2.360; H 0.409 2.366 1.914; H 1.560 3.264 2.504; O -2.197 2.150 -7.322; H -2.452 2.134 -8.259; H -2.997 1.872 -6.849; O 3.261 -0.288 -1.869; H 4.188 -0.469 -1.654; H 2.895 0.136 -1.063; O -2.636 -3.136 0.497; H -3.525 -3.353 0.178; H -2.772 -2.652 1.347; O -2.567 -1.410 2.592; H -2.496 -1.658 3.526; H -1.612 -1.241 2.260; O -2.179 3.244 -1.191; H -2.747 2.442 -1.259; H -1.621 3.228 -1.984"}], "run_times": ["a search by a learned potential (OrbMol-v2, with a cheap continuum), with single points by B3LYP-D4 in C-PCM water in PySCF, 3 runs (3 to 19 atoms): 18 to 197 s each on 8 vCPUs (AMD EPYC).", "relaxation of the likeliest forms by B3LYP-D4 in C-PCM water, in PySCF (19 atoms): 597 s on 8 vCPUs (AMD EPYC).", "a search by a learned potential (OrbMol-v2, with a cheap continuum), with single points and forces by B3LYP-D4 in C-PCM water in PySCF, 2 runs (19 to 30 atoms): 230 to 2,233 s each on 8 vCPUs (AMD EPYC).", "relaxation of the likeliest forms by B3LYP-D4 in C-PCM water, in PySCF, 2 runs (3 to 14 atoms): 17 to 66 s each on 4 vCPUs (AMD EPYC).", "vibrations by B3LYP-D4 in C-PCM water, in PySCF, 2 runs (3 to 14 atoms): 5 to 359 s each on 4 vCPUs (AMD EPYC).", "def2-TZVPD single points in PySCF, in four functionals in SMD water, and in ωB97M-V also in C-PCM and a vacuum, 7 runs (3 to 24 atoms): 11 to 1,516 s each on 4 vCPUs (AMD EPYC).", "vibrations by B3LYP-D4 in C-PCM water, in PySCF, 5 runs (13 to 27 atoms): 98 to 1,190 s each on 16 vCPUs (AMD EPYC, Intel Xeon).", "a search of outer waters by a learned potential (OrbMol-v2, with a cheap continuum), 8 runs (50 to 66 atoms): 613 to 1,430 s each on 32 vCPUs (AMD EPYC, Intel Xeon).", "relaxation with outer waters by B3LYP-D4 in C-PCM water, in PySCF, 6 runs (50 to 55 atoms): 504 to 1,263 s each on 16 vCPUs (AMD EPYC).", "vibrations with outer waters by B3LYP-D4 in C-PCM water, in PySCF, 21 runs (50 to 66 atoms): 991 to 5,646 s each on 32 vCPUs (AMD EPYC, Intel Xeon).", "def2-TZVPD single points in PySCF, in three functionals in SMD water, 6 runs (50 to 55 atoms): 923 to 1,498 s each on 16 vCPUs (AMD EPYC).", "relaxation of the likeliest forms by B3LYP-D4 in C-PCM water, in PySCF (30 atoms): 1,445 s on 16 vCPUs (AMD EPYC).", "def2-TZVPD single points in PySCF, in four functionals in SMD water, and in ωB97M-V also in C-PCM and a vacuum, 3 runs (27 to 30 atoms): 1,140 to 1,180 s each on 8 vCPUs (AMD EPYC, Intel Xeon).", "vibrations by B3LYP-D4 in C-PCM water, in PySCF (30 atoms): 1,285 s on 32 vCPUs (AMD EPYC).", "relaxation with outer waters by B3LYP-D4 in C-PCM water, in PySCF, 2 runs (63 to 66 atoms): 1,764 to 2,499 s each on 32 vCPUs (AMD EPYC).", "def2-TZVPD single points in PySCF, in three functionals in SMD water, 2 runs (63 to 66 atoms): 1,590 to 2,058 s each on 32 vCPUs (AMD EPYC)."]}